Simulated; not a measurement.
{"formula": "Ca4Se3Cl2", "space_group": "C2/m", "property": "spin–orbit splittings at the band edges", "method": {"name": "r²SCAN with spin–orbit coupling", "program": "dft", "known_error": "In our tests on 11 semiconductors with no atom heavier than tellurium, r²SCAN's split-off energies were typically 5% under the measured ones (in Carrier and Wei, arXiv:cond-mat/0403409), while its gaps are usually too narrow, and its spin splittings have had only one test against measurement (Sakano et al., arXiv:1205.3005)."}, "notes": ["The bands, and so the gap, were made self-consistent with spin–orbit coupling, with no atom moved.", "The crystal has an inversion, which with time reversal keeps every level twofold, so no band's spins are split.", "Coordinates of k are in the reciprocal axes of the conventional cell.", "The remaining notes are on the crystal's structure and ground state.", "The gap in r²SCAN+rVV10 is typically 20 to 30% too narrow, by our tests."], "caution": "Some of these results are doubtful; see the notes after them.", "structure": {"cell": {"a": 13.871, "b": 4.14, "c": 10.361, "beta": 123.34}, "sites": [["Ca", "4i", 0.2214, 0, 0.2991], ["Ca", "4i", 0.4021, 0, 0.1023], ["Se", "2a", 0, 0, 0], ["Se", "4i", 0.1865, 0, 0.7928], ["Cl", "4i", 0.3757, 0, 0.6192]], "relaxed_in": "r²SCAN+rVV10", "starting_structure": "a calculated one, made by putting other elements into a structure from the Materials Project or the Crystallography Open Database and relaxing it with the learned potential PET-OMat"}, "values": {"r²SCAN_gap_without_the_coupling_eV": 3.1, "r²SCAN_gap_with_the_coupling_eV": 3.01, "valence_top_at": "Γ", "conduction_bottom_at": "zone-boundary point k = (1, 0, 0)", "valence_spin_splitting_meV": 0, "valence_spin_splitting_coefficient_α_eV_Å": 0, "conduction_spin_splitting_meV": 0, "conduction_spin_splitting_coefficient_α_eV_Å": 0}, "ground_state": {"method": "r²SCAN+rVV10", "program": "dft", "energy_above_hull_meV_per_atom": 52, "magnetic_order": "none"}, "notes_on_the_results": {"notes": ["Without the coupling, the valence edge at Γ has three levels within 284 meV. With it, the second pair of levels there lies 149 meV lower than the first, and the third 471 meV lower. The closest fit to one threefold level has a split-off energy of 325 meV. That doesn't count as a value, since without the coupling another level lies only 261 meV beyond them, and may be among those pairs.", "Without the coupling, the conduction edge isn't a threefold level that lies clear of the other bands, so it gets no split-off energy."]}, "run_times": {"this_property": ["r²SCAN single point, 2 runs (9 atoms): 9 s (48 k-points) and 16 s (180 k-points) on 4 vCPUs (Intel Xeon).", "r²SCAN single point with band energies, 2 runs (9 atoms, 48 k-points): 6 s (bands at 10 k-points) and 14 s (bands at 86 k-points) on 4 vCPUs (Intel Xeon).", "r²SCAN+SOC single point with band energies (9 atoms, 48 k-points, with a search for the band edges over many further k-points): 13 s on 16 vCPUs (Intel Xeon).", "Together these used 6.5 vCPU-minutes."]}}